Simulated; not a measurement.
{"formula": "HfMo2", "space_group": "Fd-3m", "property": "orbital make-up of the electronic states", "method": {"name": "r²SCAN, with Löwdin's projections of the states", "program": "our DFT code", "known_error": "In our tests on 61 crystals, our DFT code and VASP agreed within 0.05 eV on a centre and 1 point on a share nine times in ten, but another choice of orbitals often changes a share by 10 to 60% of itself, and typically moves a centre by 0.1 eV, or by 0.3 for an early metal's d and 0.7 for a metal's p."}, "notes": ["Our DFT code projects the states on free atoms' orbitals, made orthogonal by Löwdin's method, and our own script averages over energy, so counts and shares are approximate.", "A shell's centre is the mean energy of the middle 80% of its filled states, over all its element's atoms, and its marks are the means around their 10% and 90% points. Its count includes its share of the bonds, so a formally empty shell has one too.", "Energies are from the Fermi level, and states are counted down to −17 eV. A shell may have gaps between its marks, so its centre is a mean and needn't be a level. Weight in a distant band can pull a mark far out, and the centre too.", "Densities of states are of both spins, and are converged to about 5%, except beside narrow peaks and in dips. Those at the Fermi level are averaged over about 0.1 eV, so beside a steep edge they take in its tail.", "The rest of the states lies in shells that aren't named, such as most elements' outer s, or in no orbital, as between the atoms. Most metals' empty p shells aren't projected on, so their neighbours' counts and shares take in part of that weight.", "These states are calculated without spin–orbit coupling, which would split Hf 5d."], "structure": {"origin_choice": 2, "cell": {"a": 7.551}, "sites": [["Hf", "8a", 0.125, 0.125, 0.125], ["Mo", "16d", 0.5, 0.5, 0.5]], "relaxed_in": "r²SCAN", "starting_structure": "a measured one from the Crystallography Open Database"}, "values": {"filled_shells": {"Hf 5d": {"electrons_per_atom": 2.8, "centre_eV": -1.74, "lower_mark_eV": -3.8, "upper_mark_eV": -0.5}, "Mo 4d": {"electrons_per_atom": 5.2, "centre_eV": -2.35, "lower_mark_eV": -4.2, "upper_mark_eV": -0.8}}, "states_at_the_fermi_level_per_eV_per_atom": 0.47, "mean_states_per_eV_per_atom_in_ranges_from_the_fermi_level": {"−1.5 to 0 eV": 1.14, "−0.3 to 0 eV": 0.49, "0 to 0.3 eV": 0.48, "0 to 1.5 eV": 0.82}, "shares_at_the_fermi_level_percent": {"Mo 4d": 58, "Hf 5d": 28, "the rest": 14}, "states_at_the_fermi_level_per_eV_per_atom_of_its_element": {"Hf 5d": 0.4, "Mo 4d": 0.41}}, "ground_state": {"method": "r²SCAN", "program": "our DFT code", "energy_above_hull_meV_per_atom": 0, "magnetic_order": "none"}, "notes_on_the_results": {"notes": ["Within 1.5 eV of the Fermi level the density of states, per eV and atom and averaged over about 0.1 eV, is highest (1.64) at −1.00 eV. It stays above half of that from −2.73 to −0.53 eV. Within 1.5 eV of the Fermi level it is lowest (0.47) at the Fermi level."]}, "run_times": {"this_property": ["Our DFT code, r²SCAN single point with density of states (6 atoms, 8×8×8 k-mesh, 15×15×15 k-mesh for the density of states): 10 s on 4 vCPUs (AMD EPYC)."]}}